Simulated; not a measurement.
{"material": "amorphous SiO₂/largely crystalline HfO₂ with an oxide layer of 75% Pb and 25% Ta", "family": "dipole layers between amorphous silica and largely crystalline hafnia", "design": {"dopant": "Pb", "codopant": "Ta", "share": 25}, "added_cations_1e14_per_cm2": {"Pb": 5.44, "Ta": 1.81}, "method": "Learned potentials made this structure. NEP89 quenched the two films, and PET-MAD relaxed them, and then, with every mass set to 25 u, melted the middle of the stack at 5000 K, held it at 3200 K for 4.5 ps, cooled it to 1400 K in 9 ps and then to 100 K, and relaxed it. r²SCAN at 500 eV (PAW, Γ point, dipole correction) then relaxed it for up to 12 steps, towards 0.12 eV/Å. Atoms tagged 0 stayed where the potentials put them, and those tagged 2 moved as one body. The undoped stacks' and crystalline oxides' values were calculated beforehand in the DFT code, with the same PAW files. A threshold shift is the vacuum step of a blank, which is the same stack with a layer of HfO₂, less this stack's.", "check_against_measurements": "This method missed its check: for six elements, differences between mean shifts were 0.32 V off, where 0.25 was allowed and predicting no change gives 0.44. That supports a large change's direction, and not its size. The other quantities are unchecked. No measured shift was compared for Pb.", "limits": "There is no silicon channel, gate metal or fixed charge, and the layer was put at the interface by hand. The potentials have no explicit long-range electrostatics. PET-MAD's energies favour large dipoles more than r²SCAN's do, so it probably exaggerates differences between layers. The slab's free faces can set its gap. The melt's height is fixed by an assumed volume for each oxide, which the added thickness mostly repeats.", "note": "This is one small glass. Its step scatters from glass to glass by 0.6 to 1.2 V, depending on the layer, so only the mean of many is a prediction. A state's shares are as the DFT code divides it among the atoms, and another division would give other shares.", "zero_of_the_shifts": "The blank only adds HfO₂ to HfO₂, which should shift nothing, yet its vacuum step lies 0.26 ± 0.05 V from that of the stack with no layer, for an unknown cause. So the zero of these shifts is unsure by about that much, and those from the blank were mostly more negative than the measured ones.", "threshold_shift_of_all_cells_V": {"mean": -0.718, "standard_error": 0.073, "cells": 128, "mean_from_the_stack_with_no_layer": -0.453}, "r2SCAN": {"vacuum_step_hafnia_less_silica_eV": -0.396, "slab_gap_eV": 3.511, "highest_filled_state_shares": {"O": 0.77, "Si": 0.01, "Hf": 0.04, "Pb": 0.18, "Ta": 0.01}, "lowest_empty_state_shares": {"O": 0.45, "Si": 0.04, "Hf": 0.01, "Pb": 0.49, "Ta": 0.01}, "threshold_shift_V": -0.372, "largest_force_left_eV_per_angstrom": 0.108, "dopants": {"Pb": {"effective_coordination_number": 4.19, "oxygen_bond_angstrom": 2.429, "share_of_its_oxygens_on_Si": 0.46, "share_of_its_oxygens_on_Hf": 0.54}, "Ta": {"effective_coordination_number": 4.51, "oxygen_bond_angstrom": 1.908, "share_of_its_oxygens_on_Si": 0.6, "share_of_its_oxygens_on_Hf": 0.2}}, "Si_O_Si_bridges": 42, "oxygens_on_one_Si": 12, "O_O_bonds": 0}, "structure_from_the_learned_potentials": {"cell_angstrom": [10.5, 10.5, 30.0], "elements": "O Si Si O O Si Si O O Si O O O O O O Si Si O O O O O Si O O O O O Si O O Si Si Si O O O O O Si O Si O O Si O Si O O O O O O Si Si Si O Si O Si O O O O O Si Si Si O O O O O Hf O O O O O Hf O Hf O Hf O O O O Hf O O O O O Hf O Hf Hf O Hf O O Hf Hf O O O O Hf O O Hf O O Hf Hf O Hf Hf O Hf Hf O O O Hf O O O O Hf O Hf O O Hf Hf O O O O O O Pb O O Pb Pb O O O O O O Pb O Pb O Pb Ta Ta O", "tags": "1000100101101101111100110000111110100111001011001001100111001011001001112222122121212212112222211222212112121122122112121111112121122112221111111111111111111111111", "positions_angstrom": [[9.968, 2.932, 13.108], [0.858, 0.258, 6.703], [0.683, 7.931, 6.356], [0.767, 7.976, 7.986], [8.41, 7.733, 16.796], [5.648, 7.048, 6.61], [1.409, 3.101, 6.768], [0.439, 3.356, 10.736], [6.904, 7.275, 5.558], [2.809, 0.148, 10.966], [9.825, 9.782, 16.732], [8.52, 2.298, 8.231], [0.472, 9.429, 14.372], [4.436, 0.081, 11.054], [2.857, 6.079, 8.075], [5.182, 7.966, 12.571], [8.41, 7.689, 15.186], [0.132, 10.494, 15.585], [9.208, 7.098, 11.47], [1.282, 6.565, 10.264], [10.346, 3.455, 6.51], [1.143, 9.414, 5.822], [0.694, 3.076, 15.595], [0.689, 7.801, 14.142], [4.306, 6.373, 5.954], [8.108, 4.556, 7.009], [7.948, 8.412, 7.642], [8.141, 2.042, 5.758], [0.889, 7.799, 12.527], [7.567, 2.514, 9.55], [8.7, 4.704, 11.648], [1.998, 7.371, 14.931], [5.088, 6.489, 11.788], [8.178, 8.204, 6.022], [5.993, 0.082, 10.665], [1.36, 10.481, 8.226], [1.685, 6.778, 5.828], [2.473, 1.645, 10.374], [6.333, 9.383, 9.627], [9.829, 7.048, 14.639], [8.206, 0.493, 6.311], [6.148, 6.028, 7.758], [9.572, 3.366, 11.599], [6.993, 0.261, 7.406], [8.523, 3.448, 15.348], [0.23, 7.486, 11.096], [1.627, 2.932, 8.356], [8.802, 3.104, 6.834], [10.316, 8.87, 10.236], [5.395, 8.51, 7.339], [6.852, 3.969, 9.26], [8.567, 2.33, 10.84], [4.006, 6.596, 10.53], [9.749, 0.4, 6.826], [2.838, 5.842, 6.481], [1.834, 3.052, 9.938], [8.153, 6.023, 10.898], [4.789, 5.37, 12.86], [6.639, 9.308, 8.075], [1.596, 1.596, 6.135], [9.835, 2.765, 14.77], [2.412, 4.269, 6.196], [6.623, 6.382, 11.167], [6.395, 1.464, 9.914], [9.667, 7.594, 5.832], [8.064, 9.692, 5.316], [2.748, 5.936, 9.732], [0.899, 9.18, 9.077], [7.376, 5.182, 8.327], [8.403, 5.982, 9.285], [9.745, 1.096, 14.772], [2.75, 4.366, 10.151], [4.538, 6.583, 22.872], [4.208, 8.332, 24.683], [3.059, 10.083, 24.257], [7.016, 4.833, 24.637], [8.507, 4.96, 21.182], [9.461, 8.336, 24.68], [7.059, 10.086, 22.677], [0.8, 4.666, 20.682], [0.395, 1.333, 23.151], [0.768, 8.339, 21.096], [5.652, 4.832, 23.158], [7.409, 4.938, 19.01], [3.062, 3.082, 24.255], [1.764, 4.838, 24.633], [3.072, 3.819, 16.592], [7.065, 6.577, 22.675], [5.849, 6.823, 18.991], [6.9, 10.186, 20.528], [4.535, 3.083, 22.864], [4.534, 10.085, 22.872], [9.786, 6.586, 22.867], [1.763, 1.333, 24.623], [9.46, 4.838, 24.683], [1.717, 10.008, 20.515], [3.687, 6.234, 18.006], [8.315, 6.583, 24.26], [5.65, 1.335, 23.162], [9.458, 1.329, 24.679], [8.314, 3.084, 24.265], [6.183, 2.814, 18.86], [1.81, 3.087, 22.671], [1.934, 2.922, 20.462], [5.204, 4.858, 18.574], [7.065, 3.083, 22.679], [3.646, 3.527, 19.506], [9.786, 3.087, 22.875], [0.542, 1.375, 20.948], [9.601, 1.212, 19.228], [9.78, 10.083, 22.862], [7.019, 8.332, 24.629], [9.689, 5.298, 19.471], [1.81, 10.08, 22.67], [1.814, 6.582, 22.67], [7.415, 3.297, 20.579], [7.084, 6.468, 20.589], [4.204, 1.337, 24.683], [4.52, 8.177, 18.376], [3.062, 6.582, 24.258], [0.539, 6.877, 18.624], [4.609, 1.55, 19.239], [8.011, 3.706, 17.333], [1.563, 0.596, 16.016], [8.758, 7.202, 19.724], [8.308, 9.858, 19.035], [0.401, 4.837, 23.156], [6.12, 4.532, 16.805], [1.767, 8.335, 24.627], [9.153, 3.224, 19.415], [4.554, 8.54, 16.513], [8.313, 10.082, 24.259], [7.016, 1.337, 24.638], [9.7, 8.407, 18.365], [3.046, 1.153, 20.462], [4.206, 4.829, 24.678], [0.399, 8.336, 23.152], [5.648, 8.334, 23.159], [6.191, 8.344, 21.062], [5.749, 1.323, 21.031], [5.808, 4.802, 20.957], [3.597, 1.318, 17.502], [0.384, 10.052, 19.022], [8.246, 1.291, 20.689], [5.02, 5.845, 15.089], [7.003, 7.164, 14.493], [3.054, 8.892, 19.521], [2.279, 6.667, 20.385], [3.36, 9.534, 14.954], [5.638, 10.087, 14.465], [6.917, 10.203, 11.956], [5.564, 10.167, 18.926], [8.284, 9.163, 14.386], [9.603, 4.877, 17.507], [1.117, 2.458, 18.551], [10.387, 0.171, 12.418], [2.247, 9.365, 10.084], [1.575, 5.722, 16.706], [8.54, 1.693, 17.522], [7.332, 10.393, 16.853], [6.567, 9.002, 13.426], [2.087, 2.327, 16.918], [2.084, 0.108, 12.4]]}, "structure_after_r2SCAN": {"cell_angstrom": [10.5, 10.5, 30.0], "elements": "O Si Si O O Si Si O O Si O O O O O O Si Si O O O O O Si O O O O O Si O O Si Si Si O O O O O Si O Si O O Si O Si O O O O O O Si Si Si O Si O Si O O O O O Si Si Si O O O O O Hf O O O O O Hf O Hf O Hf O O O O Hf O O O O O Hf O Hf Hf O Hf O O Hf Hf O O O O Hf O O Hf O O Hf Hf O Hf Hf O Hf Hf O O O Hf O O O O Hf O Hf O O Hf Hf O O O O O O Pb O O Pb Pb O O O O O O Pb O Pb O Pb Ta Ta O", "tags": "1000100101101101111100110000111110100111001011001001100111001011001001112222122121212212112222211222212112121122122112121111112121122112221111111111111111111111111", "positions_angstrom": [[9.886, 2.958, 13.084], [0.858, 0.258, 6.703], [0.683, 7.931, 6.356], [0.767, 7.976, 7.986], [8.249, 7.73, 16.752], [5.648, 7.048, 6.61], [1.409, 3.101, 6.768], [0.411, 3.31, 10.724], [6.904, 7.275, 5.558], [2.781, 0.161, 10.968], [9.604, 9.797, 16.67], [8.52, 2.298, 8.231], [0.306, 9.495, 14.318], [4.407, 0.076, 11.064], [2.857, 6.079, 8.075], [5.125, 7.959, 12.495], [8.288, 7.702, 15.148], [-0.098, 10.538, 15.541], [9.176, 7.125, 11.445], [1.255, 6.59, 10.252], [10.346, 3.455, 6.51], [1.143, 9.414, 5.822], [0.456, 3.127, 15.565], [0.581, 7.874, 14.128], [4.306, 6.373, 5.954], [8.108, 4.556, 7.009], [7.948, 8.412, 7.642], [8.141, 2.042, 5.758], [0.842, 7.828, 12.521], [7.542, 2.506, 9.539], [8.691, 4.72, 11.586], [1.885, 7.513, 14.958], [5.061, 6.476, 11.75], [8.178, 8.204, 6.022], [5.962, 0.091, 10.661], [1.36, 10.481, 8.226], [1.685, 6.778, 5.828], [2.49, 1.657, 10.356], [6.314, 9.395, 9.619], [9.726, 7.092, 14.594], [8.206, 0.493, 6.311], [6.148, 6.028, 7.758], [9.535, 3.37, 11.57], [6.993, 0.261, 7.406], [8.282, 3.472, 15.242], [0.2, 7.512, 11.087], [1.627, 2.932, 8.356], [8.802, 3.104, 6.834], [10.295, 8.892, 10.214], [5.395, 8.51, 7.339], [6.852, 3.969, 9.26], [8.53, 2.329, 10.827], [3.987, 6.596, 10.494], [9.749, 0.4, 6.826], [2.838, 5.842, 6.481], [1.819, 3.05, 9.94], [8.132, 6.045, 10.871], [4.766, 5.35, 12.813], [6.639, 9.308, 8.075], [1.596, 1.596, 6.135], [9.619, 2.792, 14.726], [2.412, 4.269, 6.196], [6.595, 6.373, 11.121], [6.359, 1.466, 9.888], [9.667, 7.594, 5.832], [8.064, 9.692, 5.316], [2.718, 5.944, 9.729], [0.899, 9.18, 9.077], [7.376, 5.182, 8.327], [8.404, 5.997, 9.261], [9.519, 1.128, 14.708], [2.705, 4.381, 10.162], [4.209, 6.65, 22.773], [3.879, 8.4, 24.584], [2.73, 10.15, 24.158], [6.687, 4.9, 24.537], [8.197, 5.012, 21.081], [9.132, 8.403, 24.581], [6.73, 10.154, 22.578], [0.504, 4.732, 20.583], [0.066, 1.4, 23.051], [0.427, 8.415, 20.969], [5.323, 4.9, 23.059], [7.117, 4.981, 18.91], [2.733, 3.15, 24.155], [1.435, 4.906, 24.534], [2.843, 3.894, 16.545], [6.736, 6.644, 22.576], [5.572, 6.87, 18.883], [6.61, 10.249, 20.444], [4.206, 3.15, 22.765], [4.205, 10.153, 22.773], [9.457, 6.654, 22.768], [1.434, 1.4, 24.524], [9.131, 4.906, 24.584], [1.424, 10.086, 20.432], [3.399, 6.31, 17.92], [7.986, 6.651, 24.161], [5.321, 1.402, 23.062], [9.129, 1.396, 24.579], [7.984, 3.151, 24.166], [5.887, 2.875, 18.755], [1.481, 3.154, 22.571], [1.645, 2.991, 20.385], [4.918, 4.913, 18.486], [6.736, 3.151, 22.58], [3.356, 3.586, 19.418], [9.457, 3.154, 22.776], [0.238, 1.448, 20.855], [9.31, 1.279, 19.152], [9.45, 10.15, 22.763], [6.69, 8.4, 24.53], [9.387, 5.345, 19.365], [1.481, 10.148, 22.571], [1.485, 6.65, 22.571], [7.11, 3.352, 20.488], [6.789, 6.528, 20.495], [3.875, 1.405, 24.584], [4.258, 8.25, 18.341], [2.733, 6.649, 24.159], [0.276, 6.906, 18.562], [4.321, 1.61, 19.159], [7.732, 3.744, 17.238], [1.314, 0.663, 15.977], [8.462, 7.242, 19.625], [8.051, 9.9, 18.982], [0.072, 4.904, 23.057], [5.852, 4.594, 16.696], [1.438, 8.402, 24.528], [8.849, 3.276, 19.314], [4.349, 8.647, 16.492], [7.984, 10.15, 24.16], [6.687, 1.405, 24.539], [9.469, 8.466, 18.343], [2.749, 1.223, 20.365], [3.877, 4.896, 24.578], [0.07, 8.404, 23.053], [5.319, 8.402, 23.059], [5.868, 8.408, 20.947], [5.445, 1.384, 20.933], [5.499, 4.866, 20.841], [3.355, 1.36, 17.398], [0.132, 10.148, 18.921], [7.94, 1.359, 20.601], [4.849, 5.929, 15.028], [6.906, 7.159, 14.425], [2.782, 8.966, 19.474], [1.966, 6.737, 20.298], [3.221, 9.721, 14.964], [5.512, 10.085, 14.41], [6.893, 10.228, 11.941], [5.299, 10.24, 18.836], [8.159, 9.18, 14.361], [9.306, 4.918, 17.408], [0.848, 2.538, 18.478], [10.293, 0.225, 12.369], [2.237, 9.367, 10.084], [1.38, 5.812, 16.651], [8.261, 1.728, 17.421], [7.065, 10.4, 16.793], [6.466, 9.009, 13.387], [1.846, 2.406, 16.864], [2.002, 0.146, 12.372]]}, "run_times": ["melt and quench of 2 cells with the learned potential PET-MAD, 64 runs (163 atoms): 2,686 to 6,185 s each on 4 vCPUs (AMD EPYC).", "r²SCAN relaxation, 128 runs (163 atoms): 104 to 767 s each on 16 vCPUs (AMD EPYC, Intel Xeon).", "HSE06 single point, 4 runs (163 atoms): 394 to 766 s each on 16 vCPUs (AMD EPYC, Intel Xeon)."]}